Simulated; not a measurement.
{"formula": "RbLiSnSe3", "space_group": "P2_1/m", "property": "effective masses", "method": {"name": "r²SCAN+rVV10 without spin–orbit coupling or phonons, as the bare bands' conductivity masses, averaged over each edge's carriers at 300 K", "program": "The DFT code and BoltzTraP2 26.3.1", "known_error": "In our tests against HSE06 with spin–orbit coupling, r²SCAN's mean masses were 8% off for the electrons of 12 semiconductors and 13% off for the holes of nine, which were mostly too light."}, "notes": ["A carrier's mass is the harmonic mean over directions.", "The distance to the next band is the least at one k-point, among the states within 0.1 eV of the edge.", "Spin–orbit coupling on its heavy atoms can change the masses markedly."], "caution": "The crystal's structure or ground state is in some doubt; see the notes after the results.", "values": {"electron_mass_mₑ": 0.28, "electron_masses_by_direction_mₑ": {"along b": 0.22, "at 3° from [101]": 0.3, "along [10−1]": 0.38}, "electron_density_of_states_mass_mₑ": 0.27, "effective_density_of_conduction_states_at_300_K_per_cm3": 3.5e+18, "conduction_bottom_at": "Γ", "distance_to_the_next_conduction_band_eV": 0.19, "hole_mass_mₑ": 0.97, "hole_masses_by_direction_mₑ": {"along b": 0.38, "at 2° from [101]": 2.3, "at 2° from [10−1]": 16}, "hole_density_of_states_mass_mₑ": 1.8, "effective_density_of_valence_states_at_300_K_per_cm3": 5.8e+19, "valence_top_at": "Γ", "distance_to_the_next_valence_band_eV": 0.24}, "structure": {"cell": {"a": 8.985, "b": 4.076, "c": 9.57, "beta": 111.24}, "sites": [["Rb", "2e", 0.2291, 0.25, 0.2698], ["Li", "2e", 0.0802, 0.25, 0.5962], ["Sn", "2e", 0.6838, 0.25, 0.1489], ["Se", "2e", 0.1212, 0.25, 0.8719], ["Se", "2e", 0.5334, 0.25, 0.8526], ["Se", "2e", 0.7788, 0.25, 0.4421]], "relaxed_in": "r²SCAN+rVV10", "starting_structure": "a calculated one from the Open Quantum Materials Database"}, "ground_state": {"method": "r²SCAN+rVV10", "program": "dft", "energy_above_hull_meV_per_atom": 34, "magnetic_order": "none"}, "notes_on_the_results": {"notes": ["The remaining notes are on the crystal's structure and ground state.", "At its size, the gap in r²SCAN+rVV10 is typically 20 to 40% too narrow, by our tests, and can be under half the real one."]}, "run_times": {"this_property": ["r²SCAN+rVV10 single point with band energies, 6 runs (12 atoms, 32 k-points): from 11 s (bands at 52 k-points) to 37 s (bands at 320 k-points) on 16 vCPUs (Intel Xeon), summing to 2.1 min.", "BoltzTraP2, band interpolation and Boltzmann transport (12 atoms, 6 bands, 704 irreducible k-points): 29 s on 4 vCPUs (AMD EPYC).", "Together these used 36 vCPU-minutes."]}}